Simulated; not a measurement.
{"formula": "Zr2RhAu6", "space_group": "C2/m", "property": "Bader charges", "method": {"name": "r²SCAN, with Bader's analysis of the density", "program": "our DFT code", "known_error": "In our tests on over 100 crystals, our DFT code's and VASP's mean charges of an element differed by 0.01 e in the median, and by about 0.3 e at most, in perchlorates, where our DFT code's match a calculation with all the electrons."}, "notes": ["Sites are numbered by element in the order of the structure's list, and are given only where an element's atoms differ by 0.05 e or more.", "A Bader charge is not an oxidation state: in a salt it's usually smaller, and in an alloy it also counts how the atoms share the space.", "Our own script averages the atoms' charges, and gives any maximum of the density on a bond between two like atoms of a non-metal or metalloid to those atoms.", "Electrons between the atoms, as in an electride, count as an atom's unless the density has a maximum there.", "The values leave out spin–orbit coupling."], "values": {"mean_charges_e": {"Zr": 1.84, "Rh": -0.58, "Au": -0.52}, "charges_of_unlike_sites_e": {"Au1": -0.67, "Au2": -0.52, "Au3": -0.36}, "mean_basin_volumes_Å3": {"Zr": 12.8, "Rh": 17.3, "Au": 19.6}}, "structure": {"cell": {"a": 13.254, "b": 3.809, "c": 6.911, "beta": 113.22}, "sites": [["Zr", "4i", 0.4425, 0, 0.694], ["Rh", "2a", 0, 0, 0], ["Au", "4i", 0.1037, 0, 0.666], ["Au", "4i", 0.2256, 0, 0.3345], ["Au", "4i", 0.3373, 0, -0.0014]], "relaxed_in": "r²SCAN", "starting_structure": "a calculated one from the Alexandria database"}, "ground_state": {"method": "r²SCAN", "program": "our DFT code", "energy_above_hull_meV_per_atom": 58, "magnetic_order": "none"}, "run_times": {"this_property": ["Our DFT code, r²SCAN single point with Bader charges (9 atoms, 560 k-points): 14 s on 16 vCPUs (AMD EPYC)."]}}